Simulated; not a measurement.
{"formula": "ZnMnIn2O6", "space_group": "R3", "property": "relaxed structure and formation energy", "method": {"name": "r²SCAN+U (U = 1.7 eV on Mn)", "program": "dft", "known_error": "On oxides and halides with a U in our tests, it missed measured formation enthalpies by 0.03 eV per atom and volumes by 1% on average. Its competing phases and elements may have used any of our builds. Put on one zero, their energies agreed within 0.13 meV per atom in nine of ten, but about one magnetic run in fifty ended in another state."}, "notes": ["A learned potential took the relaxation's first steps, and DFT finished it. No distortion of lower symmetry was looked for, except any that an order of spins or orbitals brings, so the crystal may be unstable against one.", "The hull is built from a list of measured and predicted phases of these elements, in the same method. Most of those were relaxed by a learned potential and then loosely by DFT, which in a few left the potential's cell as it was.", "The energies of the metals with a U, and of O₂, F₂ and Cl₂, each have a shift that is fitted to measured formation enthalpies.", "A label such as In1 counts that element's sites, in the structure's order.", "The formation energy is relative to hcp Zn, Mn's fitted energy, tetragonal In and O₂'s fitted energy.", "Our list of phases has no other structure of this formula, so none was compared.", "In our tests on oxides, the gap in r²SCAN with a U missed measured ones by 0.5 eV on average, and was about as often too wide as too narrow.", "r²SCAN+U can choose the wrong magnetic order, or give one to a crystal that really has none."], "structure": {"cell": {"a": 5.267, "c": 13.866}, "sites": [["Zn", "3a", 0, 0, 0], ["Mn", "3a", 0, 0, 0.4836], ["In", "3a", 0, 0, 0.2723], ["In", "3a", 0, 0, 0.7801], ["O", "9b", 0.0036, 0.6225, 0.2207], ["O", "9b", 0.0599, 0.3712, 0.0605]], "relaxed_in": "r²SCAN+U (U = 1.7 eV on Mn)", "before_relaxation": {"source": "a calculated one from the Alexandria database", "space_group": "R3", "cell": {"a": 5.348, "c": 14.122}, "sites": [["Zn", "3a", 0, 0, 0], ["Mn", "3a", 0, 0, 0.4824], ["In", "3a", 0, 0, 0.2718], ["In", "3a", 0, 0, 0.7802], ["O", "9b", 0.002, 0.6234, 0.2193], ["O", "9b", 0.058, 0.372, 0.0588]]}}, "values": {"formation_energy_eV_per_atom": -1.836, "energy_above_hull_meV_per_atom": 50, "band_gap_eV": 2.18, "gap_is_direct": false, "least_direct_gap_eV": 2.33, "density_g_per_cm3": 6.67, "volume_Å3_per_atom": 11.1, "magnetic_order": "ferromagnetic", "kind_of_order_is_decided_in_this_method": true, "net_moment_μB_per_formula_unit": 3.0, "dimensions_of_bonding": 3, "is_polar": true, "nearest_neighbours_Å": {"Mn–O": 1.9, "Zn–O": 2.0, "In–O": 2.11}, "neighbours": {"Zn": "6 O (3 at 2.00 and 3 at 2.28 Å) [ZnO₆ octahedron, uneven bonds, angles 78 to 104°]", "Mn": "6 O (3 at 1.90 and 3 at 1.95 Å) [MnO₆ octahedron, angles 84 to 96°]", "In1": "6 O (3 at 2.12 and 3 at 2.26 Å) [InO₆ octahedron, angles 70 to 109°]", "In2": "6 O (3 at 2.11 and 3 at 2.23 Å) [InO₆ octahedron, angles 76 to 109°]", "O1": "1 Mn at 1.90 Å, 2 In at 2.12 and 2.23 Å and 1 Zn at 2.28 Å", "O2": "1 Mn at 1.95 Å, 1 Zn at 2.00 Å and 2 In at 2.11 and 2.26 Å"}, "shortest_distances_of_other_pairs_Å": {"Mn–In": 2.93, "Zn–In": 3.05, "Zn–Mn": 3.69, "In–In": 3.76}, "lowest_mixture_of_other_formulas": [{"formula": "In2O3", "space_group": "Ia-3", "share_of_atoms": 0.375, "formation_energy_eV_per_atom": -1.94, "structure_is_from": "the Materials Project"}, {"formula": "Zn2MnO4", "space_group": "P4_322", "share_of_atoms": 0.35, "formation_energy_eV_per_atom": -1.81, "structure_is_by_analogy": true}, {"formula": "Mn2In2O7", "space_group": "Fd-3m", "share_of_atoms": 0.275, "formation_energy_eV_per_atom": -1.908, "structure_is_from": "the Materials Project"}], "energy_above_that_mixture_meV_per_atom": 50}, "notes_on_the_results": {"notes": ["Through its 6 O, Zn shares a face with 1 In, edges with 3 In, and corners with 6 Mn and 3 In. Through its 6 O, Mn shares a face with 1 In, edges with 3 In, and corners with 6 Zn and 3 In. Through its 6 O, In1 shares a face with 1 Mn, edges with 3 Zn, and corners with 3 Mn and 6 In (In–O–In 119 to 126°). Through its 6 O, In2 shares a face with 1 Zn, edges with 3 Mn, and corners with 3 Zn and 6 In (In–O–In 119 to 126°).", "Occupations of the d shells' natural orbitals, out of 1 for each spin, with U = 1.7 eV on Mn: Mn, majority 0.99 × 3, 0.50 × 2 and minority 0.32 × 2, 0.11 × 3.", "The band gap is indirect, from a point near k = (0.38, 0, 0.57) to a point near k = (0.1, 0.32, 0.95). Both edges of the gap belong to the majority spin. The least direct gap within one spin lies at a point near k = (0.24, 0.18, 0.8). Here k is in the reciprocal axes of the conventional cell."]}, "run_times": {"relaxation_and_ground_state": ["The learned potential PET-OMat, first guess at the structure, which DFT may not use (10 atoms): 12 s on 4 vCPUs (Intel Xeon).", "r²SCAN+U single point, 7 runs: from 7 s (10 atoms, 98 k-points, light settings) to 31 s (10 atoms, 7×7×7 k-mesh, spin-polarised) on 4 vCPUs (AMD EPYC), summing to 93 s.", "r²SCAN+U single point, 6 runs (spin-polarised): from 11 s (20 atoms, 54 k-points, light settings) to 2.1 min (40 atoms, 128 k-points) on 16 vCPUs (AMD EPYC), summing to 4.0 min.", "r²SCAN+U relaxation (10 atoms, 98 k-points, spin-polarised, 6 steps): 11 s on 16 vCPUs (AMD EPYC).", "r²SCAN+U single point with band energies, 3 runs (10 atoms, 8×8×8 k-mesh, spin-polarised): from 16 s (bands at 60 k-points) to 22 s (bands at 30 k-points) on 16 vCPUs (AMD EPYC), summing to 58 s.", "Together these used 90 vCPU-minutes."]}}